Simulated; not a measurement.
{"fragment": "CH3CCH3", "formula": "C3H6", "face": "η₂-CuAl(001)", "about": "Part of a network of reactions for the thermal atomic layer deposition of CuAl on itself. The slab was cut from the crystal at rev-vdW-DF2's lattice (a = 12.064, b = 4.085, c = 6.914 Å), and is 11.3 Å thick, with its lowest 70% of atoms held and Al and Cu outermost. That cell is monoclinic, with β = 124.9°. In rev-vdW-DF2 it had the lowest surface energy of 43 endings of 6 low-index faces that aren't polar, each in its smallest cell, at chemical potentials midway between those of the film's equilibria with its two neighbouring solids. In rev-vdW-DF2's tests of this slab with Cl, CO and an adatom, a finer k-mesh than the energies' moved an energy of adsorption by up to 0.02 eV (1.6%), a wider cell (where the site was the same) by 0.01 eV (1.1%), and more held layers by 0.05 eV (3.6%), where the percentages are of those energies' mean size. The film is taken to be this form of the crystal, though it may grow in another, or be amorphous.", "method": "Plane-wave PAW DFT. rev-vdW-DF2 made the structures and vibrations, from starts that learned potentials proposed, and r²SCAN+rVV10, optB88-vdW and RPBE are single points on those structures. optB88-vdW is close kin to rev-vdW-DF2, so their agreement shows little, and RPBE has no dispersion, so it binds large fragments too weakly. A star marks what is adsorbed. Each fragment is alone in its cell on a clean face, where a film that grows is crowded and rough. Energies are electronic, with no zero-point energy unless they say so. The slab is Al60Cu55, with its lowest 80 atoms held, in a cell of 1.23 nm² by 27.5 Å, with a dipole correction. Its k-mesh is 2×2 shifted for structures and 3×3 shifted for energies, which are extrapolated from a Gaussian smearing of 0.2 eV. Each energy had a search for lower electronic states. rev-vdW-DF2's also tested for a magnet, and the other methods have spin only where it found one. Free molecules and solids were relaxed in rev-vdW-DF2 too, in cells and meshes of their own, and each method has one cutoff for them and the slab. Atoms count as bonded within 1.22 times the sum of their covalent radii plus 0.1 Å, and hollows of different stacking aren't told apart. Wavenumbers are with the slab held still, so by the reduced mass the stretch of a bond to one of its atoms is too low, by up to about half where that atom is much the lighter.", "search": "The learned potential PET-MAD relaxed 112 starts, which were made by docking it at random sites. It then tried 64 changes to the lowest. Another learned potential relaxed 144 more starts. DFT relaxed 2 of the proposed structures.", "known_errors": ["Against 9 binding energies of H, O and small molecules on Ru, Rh and Ir, derived from measurements, the mean absolute error was 0.33 eV (29% of the mean size) in rev-vdW-DF2, 0.49 (43%) in r²SCAN+rVV10, 0.33 (29%) in optB88-vdW and 0.29 (25%) in RPBE. In rev-vdW-DF2, all of them were too strong. RPBE's error is mostly that of NH₃ and two alkanes, which it binds too weakly or not at all. In rev-vdW-DF2, 7 differences between them of over 0.2 eV (0.61 on average) were 25% off, and 100% had the right sign. So rev-vdW-DF2 missed our pass mark (0.2 eV and 25%, with differences under 50% off and 85% right in sign). Trends between faces are barely tested. No measured case had a halogen, a precursor or a large ligand, or was on Mo or a compound.", "A random 75 early fragments were searched again, about three times as hard and from another seed. In rev-vdW-DF2 that found a state over 0.1 eV lower (3% of a mean formation energy) in 6 of them, by at most 0.8 eV. The larger ones among them had had about 50 to 65 starts on PET-MAD, where later ones have 112."], "formation_energy_eV": {"reaction": "3 CH4(g) → CH3CCH3* + 3 H2(g)", "rev-vdW-DF2": 2.07, "r²SCAN+rVV10": 2.51, "optB88-vdW": 1.94, "RPBE": 2.98, "range": "1.04 eV, 44% of their mean size (0.57 eV without RPBE)", "signs": "agree"}, "in_rev-vdW-DF2": {"bonded": "C to 2 Al", "bonds_to_the_slab_Å": {"C5–Al(s)": [2.08, 2.08]}, "own_bonds_Å": {"C1–H2": 1.11, "C1–H3": 1.11, "C1–H4": 1.11, "C1–C5": 1.53, "C5–C6": 1.53, "C6–H7": 1.11, "C6–H8": 1.11, "C6–H9": 1.11}, "bader_charge_e": -1.27, "bader_charges_e": {"C1": 0.02, "H2": -0.01, "H3": -0.01, "H4": -0.06, "C5": -1.14, "C6": 0.02, "H7": -0.01, "H8": -0.05, "H9": -0.01}, "work_function_eV": {"clean": 4.09, "with_it": 4.16}, "largest_move_of_a_slab_atom_Å": 0.69, "wavenumbers_cm-1": "102 138 145 247 249 260 269 413 438 857 921 968 1022 1058 1105 1332 1351 1392 1410 1421 1431 2856 2858 2903 2904 2916 2921", "poses_and_their_eV_above_it_on_the_structures_mesh": [["C to 2 Al", 0.0], ["C to 1 Al and 1 Cu", 0.42]], "structure_Å": "C1 0.00 0.00 2.63; H2 -0.02 0.89 3.30; H3 0.10 -0.89 3.28; H4 0.93 0.08 2.04; C5 -1.26 -0.09 1.77; C6 -2.46 -0.17 2.71; H7 -2.54 0.73 3.35; H8 -3.43 -0.27 2.18; H9 -2.39 -1.04 3.39; Al(s) -1.38 1.39 0.31; Al(s) -1.18 -1.61 0.35"}, "run_times": ["a search for a fragment's poses with the learned potential PET-MAD (124 atoms): 467 s on 16 vCPUs (Intel Xeon).", "relaxations with a learned potential, and not DFT (124 atoms): 26 s on one shared H100.", "rev-vdW-DF2 relaxation of a slab, 3 runs (115 to 124 atoms): 92 to 166 s each on 16 vCPUs (AMD EPYC, Intel Xeon).", "rev-vdW-DF2 single point on a slab, with a search for lower electronic states, 3 runs (115 to 124 atoms): 61 to 1,461 s each on 16 vCPUs (Intel Xeon).", "r²SCAN+rVV10 single point on a slab, with a search for lower electronic states, 2 runs (115 to 124 atoms): 171 to 330 s each on 16 vCPUs (AMD EPYC, Intel Xeon).", "optB88-vdW single point on a slab, with a search for lower electronic states, 2 runs (115 to 124 atoms): 74 to 266 s each on 16 vCPUs (AMD EPYC, Intel Xeon).", "RPBE single point on a slab, with a search for lower electronic states, 2 runs (115 to 124 atoms): 43 to 53 s each on 16 vCPUs (AMD EPYC).", "rev-vdW-DF2 force constants of an adsorbate by finite differences in the DFT code, 2 runs (124 atoms): 440 to 842 s each on 16 vCPUs (AMD EPYC)."]}